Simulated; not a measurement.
{"formula": "HfMnSb", "space_group": "Pnma", "property": "relaxed structure and formation energy", "method": {"name": "r²SCAN", "program": "dft", "known_error": "On magnetic metals in our tests, it missed measured formation enthalpies by 0.08 eV per atom and volumes by 2% on average. Its competing phases and elements may have used any of our builds. Put on one zero, their energies agreed within 0.13 meV per atom in nine of ten, but about one magnetic run in fifty ended in another state."}, "notes": ["The values with spin–orbit coupling rest on a further run, with no atom moved and the spins started along c. All the others leave it out.", "The hull is built from a list of measured and predicted phases of these elements, in the same method. Most of those were relaxed by a learned potential and then loosely by DFT, which in a few left the potential's cell as it was.", "In our tests the cohesive energies of 22 transition metals missed by 0.4 eV per atom on average, and a compound carries its elements' errors in proportion.", "The states at the Fermi level are averaged over about 0.1 eV.", "Our list of phases has no other structure of this formula, so none was compared.", "r²SCAN can give a metal moments that are too large, or that the real one lacks, and can choose the wrong order.", "r²SCAN's large moments on Mn made several metals' volumes over 5% too large in our tests."], "values": {"formation_energy_eV_per_atom": -0.372, "energy_above_hull_meV_per_atom": 44, "cohesive_energy_eV_per_atom": 4.42, "band_gap_eV": 0.0, "states_at_fermi_level_per_eV_per_atom": 0.65, "unenhanced_sommerfeld_coefficient_mJ_per_K2_per_mol_of_atoms": 1.54, "density_g_per_cm3": 10.3, "volume_Å3_per_atom": 19.08, "magnetic_order": "antiferromagnetic", "kind_of_order_is_decided_in_this_method": true, "net_moment_μB_per_formula_unit": 0.0, "formation_energy_with_spin_orbit_eV_per_atom": -0.371, "band_gap_with_spin_orbit_eV": 0.0, "states_at_fermi_level_with_spin_orbit_per_eV_per_atom": 0.64, "dimensions_of_bonding": 3, "is_polar": false, "nearest_neighbours_Å": {"Mn–Sb": 2.65, "Hf–Sb": 2.9}, "neighbours": {"Hf": "5 Sb (2 at 2.90, 1 at 2.93 and 2 at 2.94 Å), 6 Mn at 3.13 to 3.34 Å and 4 Hf (2 at 3.45 and 2 at 3.72 Å)", "Mn": "4 Sb (2 at 2.65, 1 at 2.66 and 1 at 2.69 Å), 2 Mn at 2.96 Å and 6 Hf at 3.13 to 3.34 Å [distorted cuboctahedron]", "Sb": "4 Mn (2 at 2.65, 1 at 2.66 and 1 at 2.69 Å) and 5 Hf (2 at 2.90, 1 at 2.93 and 2 at 2.94 Å)"}, "shortest_distances_of_other_pairs_Å": {"Sb–Sb": 3.96}, "lowest_mixture_of_other_formulas": [{"formula": "HfSb", "space_group": "Cmcm", "share_of_atoms": 0.667, "formation_energy_eV_per_atom": -0.624, "structure_is_from": "the Materials Project"}, {"formula": "Mn", "share_of_atoms": 0.333}], "energy_above_that_mixture_meV_per_atom": 44}, "structure": {"cell": {"a": 6.929, "b": 4.008, "c": 8.245}, "sites": [["Hf", "4c", 0.038, 0.25, 0.1674], ["Mn", "4c", 0.1396, 0.25, 0.5601], ["Sb", "4c", 0.262, 0.25, 0.8659]], "relaxed_in": "r²SCAN", "before_relaxation": {"source": "a guess, made by putting other elements into another crystal's structure, and relaxing or resizing it with learned potentials", "space_group": "Pnma", "cell": {"a": 6.973, "b": 4.002, "c": 8.152}, "sites": [["Hf", "4c", 0.0406, 0.25, 0.1772], ["Mn", "4c", 0.1285, 0.25, 0.5585], ["Sb", "4c", 0.252, 0.25, 0.869]]}}, "notes_on_the_results": {"notes": ["DFT reaches this structure both by itself and after a learned potential has taken the relaxation's first steps. No distortion of lower symmetry was looked for, except any that an order of spins or orbitals brings, so the crystal may be unstable against one.", "The formation energy is relative to hcp Hf, antiferromagnetic δ-Mn (lower in r²SCAN than its usual form) and rhombohedral Sb.", "The relaxed crystal is itself among the listed phases, one built by analogy with a form of HfMnP."]}, "run_times": {"relaxation_and_ground_state": ["The learned potential PET-OMat, first guess at the structure, which DFT may not use (12 atoms): 10 s on 4 vCPUs (AMD EPYC).", "r²SCAN single point (12 atoms, 54 k-points, spin-polarised): 55 s on 4 vCPUs (Intel Xeon).", "r²SCAN single point (12 atoms, 200 k-points, spin-polarised, light settings): 15 s on 16 vCPUs (AMD EPYC).", "r²SCAN relaxation, 5 runs (spin-polarised): from 24 s (12 atoms, 72 k-points, 4 steps) to 51 s (12 atoms, 168 k-points, 8 steps) on 16 vCPUs, summing to 3.3 min.", "r²SCAN single point, 2 runs (12 atoms, spin-polarised): 29 s (54 k-points) and 87 s (180 k-points, light settings) on 4 vCPUs (Intel Xeon).", "r²SCAN single point, 24 runs (spin-polarised): from 8 s (12 atoms, 224 k-points, light settings) to 64 s (24 atoms, 96 k-points, light settings) on 16 vCPUs, summing to 10 min.", "r²SCAN single point with band energies (12 atoms, 360 k-points, bands at 285 k-points, spin-polarised): 51 s on 16 vCPUs (AMD EPYC).", "r²SCAN single point with density of states (12 atoms, 108 k-points, 864-point k-mesh for the density of states, spin-polarised): 21 s on 16 vCPUs (AMD EPYC).", "r²SCAN+SOC single point with density of states (12 atoms, 108 k-points, 864-point k-mesh for the density of states): 2.9 min on 16 vCPUs (Intel Xeon).", "Together these used 5.0 vCPU-hours."]}}